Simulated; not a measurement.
{"material": "amorphous SiO₂/largely crystalline HfO₂ with an oxide layer of 75% Tb and 25% Y", "family": "dipole layers between amorphous silica and largely crystalline hafnia", "design": {"dopant": "Tb", "codopant": "Y", "share": 25}, "added_cations_1e14_per_cm2": {"Tb": 5.44, "Y": 1.81}, "method": "Learned potentials made this structure. NEP89 quenched the two films, and PET-MAD relaxed them, and then, with every mass set to 25 u, melted the middle of the stack at 5000 K, held it at 3200 K for 4.5 ps, cooled it to 1400 K in 9 ps and then to 100 K, and relaxed it. r²SCAN in our DFT code at 500 eV (PAW, Γ point, dipole correction) then relaxed it for up to 12 steps, towards 0.12 eV/Å. Atoms tagged 0 stayed where the potentials put them, and those tagged 2 moved as one body. The undoped stacks' and crystalline oxides' values were calculated beforehand in our DFT code, with the same PAW files. A threshold shift is the vacuum step of a blank, which is the same stack with a layer of HfO₂, less this stack's. The learned potential is poor for open 4f shells, so it melted Y in place of Tb, and only the DFT relaxation tells the two apart. There Tb is trivalent, with its 4f electrons held in the core, so their levels are left out of the gap.", "check_against_measurements": "This method missed its check: for six elements, differences between mean shifts were 0.32 V off, where 0.25 was allowed and predicting no change gives 0.44. That supports a large change's direction, and not its size. The other quantities are unchecked. No measured shift was compared for Tb. Measured with Y alone, in other stacks: −0.14 V for 0.1 nm of its oxide, and −0.22 V for 0.7 nm (Zheng et al., IEEE Transactions on Electron Devices, 2022).", "limits": "There is no silicon channel, gate metal or fixed charge, and the layer was put at the interface by hand. The potentials have no explicit long-range electrostatics. PET-MAD's energies favour large dipoles more than r²SCAN's do, so it probably exaggerates differences between layers. The slab's free faces can set its gap. The melt's height is fixed by an assumed volume for each oxide, which the added thickness mostly repeats.", "note": "This is one small glass. Its step scatters from glass to glass by 0.6 to 1.2 V, depending on the layer, so only the mean of many is a prediction. A state's shares are as our DFT code divides it among the atoms, and another division would give other shares.", "caution": "Some of these results are doubtful; see the notes after them.", "zero_of_the_shifts": "The blank only adds HfO₂ to HfO₂, which should shift nothing, yet its vacuum step lies 0.26 ± 0.05 V from that of the stack with no layer, for an unknown cause. So the zero of these shifts is unsure by about that much, and those from the blank were mostly more negative than the measured ones.", "threshold_shift_of_all_cells_V": {"mean": -0.45, "standard_error": 0.07, "cells": 126, "mean_from_the_stack_with_no_layer": -0.193}, "r2SCAN": {"vacuum_step_hafnia_less_silica_eV": -1.458, "slab_gap_eV": 4.155, "highest_filled_state_shares": {"Si": 0.01, "O": 0.94, "Hf": 0.01, "Tb": 0.03, "Y": 0.01}, "lowest_empty_state_shares": {"Si": 0.0, "O": 0.4, "Hf": 0.59, "Tb": 0.0, "Y": 0.0}, "threshold_shift_V": -0.454, "largest_force_left_eV_per_angstrom": 0.252, "dopants": {"Tb": {"effective_coordination_number": 5.46, "oxygen_bond_angstrom": 2.271, "share_of_its_oxygens_on_Si": 0.58, "share_of_its_oxygens_on_Hf": 0.35}, "Y": {"effective_coordination_number": 5.09, "oxygen_bond_angstrom": 2.237, "share_of_its_oxygens_on_Si": 0.2, "share_of_its_oxygens_on_Hf": 0.6}}, "Si_O_Si_bridges": 42, "oxygens_on_one_Si": 12, "O_O_bonds": 0}, "structure_from_the_learned_potentials": {"cell_angstrom": [10.5, 10.5, 29.0], "elements": "Si Si O O O O Si Si O Si Si Si O O Si O O O O O Si Si Si O Si Si O O Si Si O Si O O O O O Si Si O O O O O O O O O O O Si O Si O O O Si O O O Si O O O O O O O O Si Si O O O O O O O O Hf Hf O Hf Hf O O Hf O O Hf Hf O O O Hf O O O O O O O Hf O O Hf Hf Hf Hf O O Hf Hf O O O Hf Hf O O O O O O Hf O O Hf Hf O O O O Hf O O Hf O O O Hf O Hf O Tb Tb O O Y O O O O Y O Tb O O O O Tb Tb Tb O", "tags": "01010001011101111101010101100000111011110001101110110101101000011001101012222211222222211221121212121111111222211221222111212212121221111122111111111111111111111111", "positions_angstrom": [[0.085, 1.847, 6.252], [1.02, 8.059, 9.204], [5.733, 1.923, 8.914], [1.562, 2.575, 11.552], [9.48, 2.924, 5.62], [9.494, 8.159, 6.191], [8.336, 3.964, 6.247], [10.233, 9.589, 11.195], [6.788, 7.422, 5.962], [2.918, 3.637, 11.16], [6.848, 1.288, 9.933], [4.583, 0.328, 15.278], [6.843, 3.628, 5.673], [10.36, 5.24, 12.161], [5.212, 9.227, 10.786], [10.371, 9.44, 12.779], [3.864, 9.837, 11.387], [7.056, 1.97, 11.404], [8.656, 5.58, 6.143], [1.042, 6.621, 15.818], [0.212, 9.227, 6.543], [10.49, 2.187, 11.208], [4.4, 2.756, 8.519], [9.53, 2.273, 12.504], [8.275, 7.118, 6.623], [8.879, 7.342, 9.683], [1.135, 8.839, 10.64], [4.267, 8.167, 5.18], [3.259, 9.254, 5.93], [3.869, 7.798, 8.299], [1.657, 8.867, 5.819], [5.261, 3.991, 5.934], [7.872, 4.266, 12.372], [10.409, 6.893, 9.333], [10.443, 0.64, 10.726], [4.216, 2.88, 5.308], [3.354, 0.578, 14.251], [7.618, 6.454, 14.865], [5.676, 8.604, 13.687], [3.477, 3.369, 9.687], [1.594, 2.156, 5.702], [10.28, 0.24, 6.056], [2.362, 7.375, 8.726], [4.816, 8.11, 9.611], [5.295, 1.657, 15.893], [8.092, 7.309, 8.244], [6.314, 10.267, 10.146], [3.906, 3.22, 12.322], [8.279, 1.512, 9.177], [3.715, 9.208, 7.501], [8.785, 5.57, 12.172], [8.307, 6.322, 10.802], [5.203, 6.975, 5.859], [8.719, 6.557, 16.055], [8.313, 3.641, 7.828], [6.031, 8.572, 12.1], [7.902, 2.654, 12.629], [0.012, 2.103, 7.853], [9.018, 8.831, 10.393], [4.516, 6.73, 7.299], [3.172, 1.799, 5.979], [5.078, 5.465, 5.234], [3.427, 1.845, 7.59], [1.753, 4.566, 13.897], [9.994, 3.262, 10.083], [3.462, 0.288, 5.423], [4.916, 3.97, 7.546], [8.604, 6.532, 13.502], [7.415, 2.198, 14.081], [9.313, 2.744, 8.721], [1.389, 5.559, 12.657], [0.502, 9.185, 8.161], [9.495, 9.765, 16.112], [4.235, 4.274, 22.007], [1.758, 2.519, 23.765], [4.567, 6.024, 23.819], [9.817, 2.517, 23.819], [1.758, 6.021, 23.766], [5.076, 0.754, 18.388], [9.199, 6.182, 18.24], [3.124, 9.521, 22.292], [7.007, 9.522, 23.763], [5.712, 7.77, 23.393], [0.461, 4.266, 23.394], [4.235, 0.772, 22.008], [1.707, 7.772, 21.806], [0.46, 7.768, 23.393], [2.8, 9.535, 20.137], [8.084, 2.474, 19.949], [0.463, 0.767, 23.395], [8.375, 9.52, 22.292], [2.821, 2.464, 20.21], [5.541, 5.899, 19.87], [9.487, 0.768, 22.007], [4.046, 2.454, 18.637], [6.957, 7.767, 21.806], [7.881, 4.392, 18.038], [1.758, 9.519, 23.765], [0.264, 9.565, 19.853], [7.009, 6.023, 23.766], [5.552, 9.44, 19.987], [2.653, 7.874, 18.083], [6.677, 4.243, 19.687], [3.599, 5.719, 16.438], [5.25, 4.074, 18.012], [1.346, 7.808, 19.637], [1.332, 4.348, 19.725], [3.124, 6.023, 22.292], [5.71, 0.77, 23.394], [4.566, 9.52, 23.819], [7.005, 2.519, 23.764], [4.078, 9.47, 18.524], [9.225, 9.507, 18.374], [9.818, 6.018, 23.817], [1.707, 4.27, 21.809], [10.424, 7.841, 18.085], [8.374, 2.517, 22.293], [8.374, 6.018, 22.292], [4.564, 2.524, 23.82], [8.103, 9.583, 20.163], [2.551, 0.814, 18.138], [10.362, 0.862, 18.109], [9.485, 4.266, 22.008], [5.544, 2.538, 20.027], [3.124, 2.522, 22.292], [6.957, 0.77, 21.808], [0.284, 2.624, 19.856], [5.709, 4.272, 23.395], [9.299, 2.701, 18.283], [6.955, 4.272, 21.809], [8.093, 6.0, 20.077], [1.707, 0.772, 21.807], [9.486, 7.769, 22.005], [6.607, 7.697, 19.708], [7.652, 0.337, 17.944], [2.794, 6.029, 20.062], [6.656, 0.685, 19.698], [10.477, 4.363, 17.888], [4.236, 7.772, 22.005], [9.817, 9.518, 23.818], [1.305, 0.824, 19.741], [0.23, 6.048, 19.774], [4.051, 5.924, 18.379], [2.659, 4.107, 18.226], [2.464, 2.465, 13.686], [1.608, 4.622, 16.195], [6.758, 7.83, 14.63], [5.134, 7.699, 18.182], [2.974, 7.682, 15.773], [7.917, 7.834, 18.226], [1.554, 9.219, 14.975], [1.519, 7.103, 13.071], [4.144, 8.158, 13.904], [1.23, 0.422, 16.313], [5.846, 10.107, 14.436], [6.629, 3.512, 16.112], [6.657, 5.209, 14.948], [2.304, 5.127, 11.348], [8.505, 2.381, 16.478], [4.016, 9.755, 16.398], [10.271, 7.964, 14.774], [2.378, 9.121, 12.786], [7.753, 0.53, 15.654], [1.523, 2.407, 15.658]]}, "structure_after_r2SCAN": {"cell_angstrom": [10.5, 10.5, 29.0], "elements": "Si Si O O O O Si Si O Si Si Si O O Si O O O O O Si Si Si O Si Si O O Si Si O Si O O O O O Si Si O O O O O O O O O O O Si O Si O O O Si O O O Si O O O O O O O O Si Si O O O O O O O O Hf Hf O Hf Hf O O Hf O O Hf Hf O O O Hf O O O O O O O Hf O O Hf Hf Hf Hf O O Hf Hf O O O Hf Hf O O O O O O Hf O O Hf Hf O O O O Hf O O Hf O O O Hf O Hf O Tb Tb O O Y O O O O Y O Tb O O O O Tb Tb Tb O", "tags": "01010001011101111101010101100000111011110001101110110101101000011001101012222211222222211221121212121111111222211221222111212212121221111122111111111111111111111111", "positions_angstrom": [[0.085, 1.847, 6.252], [1.012, 8.054, 9.189], [5.733, 1.923, 8.914], [1.58, 2.589, 11.624], [9.48, 2.924, 5.62], [9.494, 8.159, 6.191], [8.336, 3.964, 6.247], [10.142, 9.624, 11.118], [6.788, 7.422, 5.962], [2.849, 3.666, 11.098], [6.86, 1.238, 9.853], [4.245, 0.281, 15.006], [6.843, 3.628, 5.673], [10.243, 5.314, 12.175], [5.222, 9.228, 10.688], [10.165, 9.411, 12.69], [3.876, 9.862, 11.249], [7.028, 1.88, 11.337], [8.656, 5.58, 6.143], [0.752, 6.556, 15.549], [0.212, 9.227, 6.543], [10.508, 2.218, 11.266], [4.4, 2.756, 8.519], [9.449, 2.285, 12.503], [8.275, 7.118, 6.623], [8.868, 7.352, 9.651], [1.068, 8.872, 10.606], [4.267, 8.167, 5.18], [3.259, 9.254, 5.93], [3.869, 7.798, 8.299], [1.657, 8.867, 5.819], [5.261, 3.991, 5.934], [7.777, 4.242, 12.233], [10.403, 6.891, 9.347], [10.443, 0.678, 10.748], [4.216, 2.88, 5.308], [3.07, 0.478, 13.912], [7.366, 6.464, 14.709], [5.546, 8.633, 13.556], [3.409, 3.342, 9.635], [1.594, 2.156, 5.702], [10.28, 0.24, 6.056], [2.362, 7.375, 8.726], [4.84, 8.056, 9.585], [4.605, 1.832, 15.458], [8.092, 7.309, 8.244], [6.345, 10.209, 10.01], [3.991, 3.43, 12.167], [8.295, 1.484, 9.129], [3.715, 9.208, 7.501], [8.662, 5.568, 12.081], [8.236, 6.326, 10.717], [5.203, 6.975, 5.859], [8.469, 6.439, 15.886], [8.313, 3.641, 7.828], [6.035, 8.605, 12.018], [7.82, 2.643, 12.526], [0.012, 2.103, 7.853], [8.964, 8.865, 10.289], [4.516, 6.73, 7.299], [3.172, 1.799, 5.979], [5.078, 5.465, 5.234], [3.427, 1.845, 7.59], [1.74, 4.585, 13.749], [9.988, 3.252, 10.1], [3.462, 0.288, 5.423], [4.916, 3.97, 7.546], [8.337, 6.545, 13.356], [7.185, 2.231, 13.938], [9.313, 2.744, 8.721], [1.32, 5.584, 12.544], [0.502, 9.185, 8.161], [9.274, 9.705, 15.871], [3.864, 4.195, 21.707], [1.387, 2.439, 23.465], [4.196, 5.944, 23.519], [9.446, 2.437, 23.52], [1.388, 5.942, 23.466], [4.785, 0.707, 18.02], [8.873, 6.107, 17.992], [2.753, 9.441, 21.992], [6.636, 9.443, 23.464], [5.341, 7.69, 23.094], [0.09, 4.186, 23.095], [3.864, 0.692, 21.708], [1.336, 7.692, 21.506], [0.089, 7.688, 23.093], [2.46, 9.456, 19.824], [7.723, 2.389, 19.673], [0.092, 0.687, 23.095], [8.004, 9.44, 21.992], [2.48, 2.361, 19.901], [5.188, 5.83, 19.571], [9.116, 0.689, 21.707], [3.715, 2.386, 18.321], [6.586, 7.688, 21.506], [7.559, 4.309, 17.77], [1.387, 9.44, 23.465], [-0.069, 9.49, 19.585], [6.638, 5.943, 23.466], [5.202, 9.387, 19.669], [2.366, 7.756, 17.785], [6.314, 4.168, 19.39], [3.302, 5.593, 16.162], [4.937, 3.988, 17.716], [1.032, 7.732, 19.34], [0.991, 4.281, 19.449], [2.753, 5.944, 21.992], [5.339, 0.69, 23.094], [4.195, 9.44, 23.519], [6.634, 2.44, 23.464], [3.753, 9.406, 18.209], [8.929, 9.426, 18.121], [9.447, 5.938, 23.517], [1.336, 4.191, 21.509], [10.116, 7.766, 17.812], [8.003, 2.438, 21.993], [8.004, 5.938, 21.992], [4.193, 2.444, 23.52], [7.75, 9.517, 19.87], [2.236, 0.713, 17.829], [10.046, 0.806, 17.848], [9.114, 4.186, 21.708], [5.182, 2.457, 19.731], [2.754, 2.443, 21.992], [6.586, 0.69, 21.508], [-0.053, 2.55, 19.606], [5.338, 4.192, 23.096], [8.983, 2.636, 18.06], [6.584, 4.192, 21.509], [7.728, 5.924, 19.793], [1.336, 0.693, 21.507], [9.115, 7.689, 21.705], [6.265, 7.633, 19.405], [7.342, 0.245, 17.641], [2.445, 5.964, 19.783], [6.315, 0.616, 19.388], [10.149, 4.292, 17.659], [3.865, 7.692, 21.705], [9.446, 9.438, 23.519], [0.985, 0.749, 19.44], [-0.108, 5.986, 19.519], [3.71, 5.881, 18.097], [2.339, 4.05, 17.974], [2.96, 2.686, 13.857], [1.253, 4.55, 15.975], [6.625, 7.928, 14.567], [4.832, 7.635, 17.87], [2.7, 7.546, 15.424], [7.605, 7.773, 17.959], [1.343, 9.172, 14.812], [1.506, 7.123, 12.969], [4.03, 8.149, 13.701], [0.908, 0.422, 15.987], [5.612, 10.175, 14.265], [6.367, 3.486, 15.842], [6.345, 5.266, 14.764], [2.153, 5.135, 11.198], [8.239, 2.309, 16.247], [3.767, 9.695, 16.108], [10.028, 7.966, 14.546], [2.284, 9.202, 12.596], [7.575, 0.432, 15.407], [1.323, 2.382, 15.39]]}, "notes_on_the_results": {"known_limit": "Where our DFT code holds a lanthanide's 4f shell in the core, it uses pslibrary's PAW files with an added f projector. That projector was set by agreement with VASP, so a repeat in VASP isn't wholly independent. "}, "run_times": ["melt and quench of 2 cells with the learned potential PET-MAD, 64 runs (164 atoms): 2,499 to 4,549 s each on 4 vCPUs (AMD EPYC, Intel Xeon).", "r²SCAN relaxation in our DFT code, 127 runs (164 atoms): 147 to 1,082 s each on 16 vCPUs (AMD EPYC, Intel Xeon).", "HSE06 single point in our DFT code, 4 runs (164 atoms): 562 to 1,181 s each on 16 vCPUs (AMD EPYC, Intel Xeon)."]}